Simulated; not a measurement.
{"formula": "BaScBi", "space_group": "I4/mmm", "property": "band gap", "method": {"name": "HSE06, without phonons or spin–orbit coupling", "program": "dft", "known_error": "In our tests HSE06 closed several narrow gaps, of up to 0.3 eV, and an optical one of 0.75 eV. A zero can also be false where the real crystal has a lower symmetry."}, "notes": ["The run keeps the crystal's symmetry, so it could miss a gap that needs orbitals or charges to order.", "The remaining notes are on the crystal's structure and ground state.", "r²SCAN+rVV10 can give a metal moments that are too large, or that the real one lacks, and can choose the wrong order."], "values": {"band_gap_eV": 0.0, "sizes_of_the_largest_moments_within_atomic_spheres_μB": {"Sc": 0.5}}, "structure": {"cell": {"a": 4.798, "c": 17.804}, "sites": [["Ba", "4e", 0, 0, 0.1732], ["Sc", "4c", 0, 0.5, 0], ["Bi", "4e", 0, 0, 0.3848]], "relaxed_in": "r²SCAN+rVV10", "starting_structure": "a calculated one from the Alexandria database"}, "ground_state": {"method": "r²SCAN+rVV10", "program": "dft", "energy_above_hull_meV_per_atom": 53, "band_gap_eV": 0.0, "band_gap_with_spin_orbit_eV": 0.0, "magnetic_order": "ferromagnetic"}, "notes_on_the_results": {"notes": ["Neither spin has a gap at the Fermi level in HSE06."]}, "run_times": {"this_property": ["HSE06 single point with band energies (6 atoms, 64 k-points, bands at 9 k-points, spin-polarised): 33 s on 16 vCPUs (AMD EPYC)."]}}